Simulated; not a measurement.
{"formula": "Cu2ZnSnSe2S2", "space_group": "Fmm2", "property": "quasiparticle band gap", "method": {"name": "G₀W₀ from HSE06 with the DFT code's correction for the incomplete basis, without phonons or spin–orbit coupling, but for the values that name the coupling", "program": "The DFT code, with the basis correction from", "known_error": "In our tests on 40 compounds of Cu, G₀W₀ from HSE06 with the basis correction and the self-energy's diagonal alone missed 27 measured band gaps by 0.2 eV on average (by 5% in the median) and by 0.9 at worst, and was too wide in 20 and too narrow in 7. It lay from 0.15 eV above to 0.96 eV above the 13 measured optical gaps, which excitons can lower, and differed from them by 14% in the median. Spin–orbit coupling was included in 1 of those tests."}, "notes": ["For the gap with spin–orbit coupling, each band edge is moved as the coupling moves it in r²SCAN."], "structure": {"cell": {"a": 7.794, "b": 7.877, "c": 11.151}, "sites": [["Cu", "8b", 0.25, 0.25, 0], ["Zn", "4a", 0, 0, 0.2283], ["Sn", "4a", 0, 0, 0.7349], ["Se", "8c", 0, 0.2388, 0.3705], ["S", "8d", 0.2447, 0, 0.1036]], "relaxed_in": "r²SCAN", "starting_structure": "a calculated one from the Materials Project"}, "values": {"band_gap_eV": 1.14, "gap_type": "direct", "valence_top_at": "Γ", "conduction_bottom_at": "Γ", "least_direct_gap_eV": 1.14, "numerical_error_eV": 0.25, "quasiparticle_weight_at_valence_top": 0.75, "quasiparticle_weight_at_conduction_bottom": 0.79, "gap_between_the_same_states_in_HSE06_eV": 0.84, "gap_between_the_same_states_with_bare_exchange_eV": 7.4, "band_gap_with_spin_orbit_eV": 1.14, "least_direct_gap_with_spin_orbit_eV": 1.14}, "ground_state": {"method": "r²SCAN", "program": "dft", "energy_above_hull_meV_per_atom": 21, "band_gap_eV": 0.14, "band_gap_with_spin_orbit_eV": 0.14, "magnetic_order": "none"}, "notes_on_the_results": {"notes": ["On 96 k-points, with the screening and the empty bands cut off at 100 eV, G₀W₀'s gap is an unconverged 0.82 eV between the final edge states. Extrapolating the mesh, from 32 and 96 points, changes that by +0.04 eV. The DFT code's own correction for the incomplete basis, taken from two further runs on that finer mesh, one without it and one with it and with the program's own choice of bands and screening cutoff, changes it by +0.28 eV. The numerical error is about ±0.25 eV, mostly from the basis. The basis's share of that error isn't measured for this crystal, but is taken as 40% of the correction, and at least 0.25 eV.", "The compact d levels of Cu and Zn converge very slowly with the basis in GW, so where they form a band edge, the gap rests on the DFT code's correction for that basis, and may be off by a few tenths of an eV. Its accuracy isn't established for Zn, where the error may be larger.", "Spin–orbit coupling changes r²SCAN's gap by under 0.02 eV.", "With the coupling, r²SCAN's least direct gap is 0.14 eV. Its bands are taken not to be inverted, since the states on the gap's two sides don't exchange their weights on the elements.", "As is usual, this G₀W₀ takes only the self-energy's diagonal, and linearises the quasiparticle equation. The weights Z are from the runs without the basis correction.", "The DFT code gives the quasiparticle levels and their correction for the basis, and our own scripts extrapolate them in k-points and interpolate them onto a denser mesh of k-points."]}, "run_times": {"this_property": ["G₀W₀@HSE06 quasiparticle energies with their ground state (8 atoms, 32 k-points, 443 bands, 100 eV screening cutoff): 88 s on 4 vCPUs (AMD EPYC).", "G₀W₀@HSE06 quasiparticle energies with their ground state (8 atoms, 96 k-points, 443 bands, 100 eV screening cutoff): 48 s on 60 vCPUs (Intel Xeon).", "r²SCAN single point with band energies, 3 runs (8 atoms): from 11 s (128 k-points, bands at 15 k-points) to 16 s (96 k-points, bands at 8 k-points) on 4 vCPUs (AMD EPYC), summing to 38 s.", "G₀W₀@HSE06 quasiparticle energies without the basis correction, with their ground state (8 atoms, 96 k-points, 443 bands, 100 eV screening cutoff): 12 min on 4 vCPUs (Intel Xeon).", "G₀W₀@HSE06 quasiparticle energies with the basis correction, with their ground state (8 atoms, 96 k-points, 285 bands, 100 eV screening cutoff): 6.7 min on 4 vCPUs (Intel Xeon).", "r²SCAN+SOC single point with band energies, 2 runs (8 atoms, 96 k-points): 11 s (bands at 8 k-points) and 22 s (with a search for the band edges over many further k-points) on 16 vCPUs (AMD EPYC).", "Together these used 2.3 vCPU-hours."]}}